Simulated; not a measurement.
{"formula": "CuOsBr6", "space_group": "C2/m", "property": "magnetic ground state among collinear orders", "method": {"name": "r²SCAN+U+rVV10 (U = 3 eV on Cu)", "program": "dft", "known_error": "It can choose the wrong order, or give one to a crystal that really has none, and on three antiferromagnets of divalent Cu in our tests, r²SCAN with a U made the strongest coupling 1.3 to 1.9 times the measured one. Its competing phases and elements may have used any of our builds. Put on one zero, their energies agreed within 0.13 meV per atom in nine of ten, but about one magnetic run in fifty ended in another state."}, "notes": ["The moments are spins alone, and a site's is that within a sphere whose radius is about 0.4 of its atom's shortest bond. That holds only a third to three quarters of a 4d or 5d ion's spin.", "A label such as Br1 counts that element's sites, in the structure's order.", "The values with spin–orbit coupling rest on a further run, with no atom moved and the spins started along c. All the others leave it out.", "The magnetic orders were compared without spin–orbit coupling, which is strong on Os, and can change which is lowest."], "caution": "Some of these results are doubtful; see the notes after them.", "structure": {"cell": {"a": 6.59, "b": 10.792, "c": 7.227, "beta": 123}, "sites": [["Cu", "2a", 0, 0, 0], ["Os", "2c", 0, 0, 0.5], ["Br", "4i", 0.4386, 0, 0.7189], ["Br", "8j", 0.0028, 0.1557, 0.2432]], "relaxed_in": "r²SCAN+U+rVV10 (U = 3 eV on Cu)", "starting_structure": "a calculated one from the Alexandria database"}, "values": {"magnetic_order": "antiferromagnetic", "kind_of_order_is_decided_in_this_method": true, "net_moment_μB_per_formula_unit": 0.0, "site_moments_μB": {"Cu": [0.46, -0.46], "Os": [1.13, -1.13], "Br1": [0.12, -0.12], "Br2": [0.09, -0.09]}, "with_spin_orbit": {"sizes_of_spin_moments_μB": {"Cu": 0.46, "Os": 1.04}}, "without_it_on_the_same_k_points": {"sizes_of_spin_moments_μB": {"Cu": 0.46, "Os": 1.13}}, "list_of_orders": [{"order": "the ground state's order (spins opposed in half of the Cu–Os pairs at 3.62 Å, half at 5.52 Å, half of the Cu–Cu pairs at 6.35 Å and all of the Cu–Os pairs at 6.35 Å)", "energy_meV_per_magnetic_atom": -25}, {"order": "spins opposed in none of the Cu–Os pairs at 3.62 Å, all at 5.52 Å, half of the Cu–Cu pairs at 6.35 Å and half of the Cu–Os pairs at 6.35 Å", "energy_meV_per_magnetic_atom": -22}, {"order": "spins opposed in half of the Cu–Os pairs at 3.62 Å, half at 5.52 Å, none of the Cu–Cu pairs at 6.35 Å and half of the Cu–Os pairs at 6.35 Å", "energy_meV_per_magnetic_atom": -21}, {"order": "Cu opposed to Os (spins opposed in all of the Cu–Os pairs at 3.62 Å, all at 5.52 Å, none of the Cu–Cu pairs at 6.35 Å and all of the Cu–Os pairs at 6.35 Å)", "energy_meV_per_magnetic_atom": -8.9}, {"order": "parallel spins", "energy_meV_per_magnetic_atom": 0}]}, "ground_state": {"method": "r²SCAN+U+rVV10", "program": "dft", "energy_above_hull_meV_per_atom": 19}, "notes_on_the_results": {"notes": ["By their coarse meshes of k-points, the list's energies can be several meV off.", "The crystal's relaxation moved far from the starting structure.", "Spins are opposed in half of the Cu–Os pairs at 3.61 Å. The spins form (101) layers 1.6 Å apart, two up and two down. The pairs that Br bridges at over 140° are Cu–Br–Os at 5.53 Å (180°), half opposed.", "This is the lowest state found from 16 collinear starts. The list's distances and energies, per Cu or Os atom, are from rougher runs with fewer k-points, on the structure relaxed from parallel spins. With the two compared states relaxed and with the full k-points, this state lies 25 meV per Cu or Os atom below parallel spins. The list leaves out further states, from −20 up. In the list, the states at −8.9 and 0 are metals.", "The electrons with a U may settle in several states, and this is the lowest that a search found in this cell.", "The crystal has moments on Os, which has no U, and in our tests on such compounds the gap in r²SCAN+U+rVV10 was typically a third of HSE06's."]}}